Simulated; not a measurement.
{"formula": "HfReSi", "space_group": "P-62m", "property": "electric field gradients and quadrupole couplings", "method": {"name": "r²SCAN", "program": "dft", "known_error": "In our tests on 74 crystals, 83 quadrupole couplings of various elements lay typically 10% from the measured ones, and within 25% four times in five, though small ones can be far off."}, "notes": ["The gradients are for atoms at rest. Vzz is the tensor's principal value of largest size. A coupling is the size of eQVzz/h, for the isotope's tabulated quadrupole moment Q (Stone, IAEA, INDC(NDS)-0833, 2021). A site's number counts its element's sites in the structure's order. The gradients are calculated with harder PAW data than usual, which can change the gradients at elements other than Re by about a tenth.", "Spin–orbit coupling is left out, which can move the gradients at and beside Hf and Re. In our tests it moved some heavy elements' by next to nothing, and Bi's in Bi₂Se₃ by over half."], "caution": "Some of these results are doubtful; see the notes after them.", "values": {"sites": {"Hf": {"Vzz_1e21_V_per_m2": 13.4, "asymmetry": 0.49, "isotope": "177Hf", "quadrupole_coupling_size_MHz": 1096, "highest_NQR_line_MHz": 229}, "Re": {"Vzz_1e21_V_per_m2": 18.8, "asymmetry": 0.05, "Vzz_axis": "along c", "isotope": "187Re", "quadrupole_coupling_size_MHz": 880, "highest_NQR_line_MHz": 264}, "Si1": {"Vzz_1e21_V_per_m2": -0.4, "asymmetry": 0.0}, "Si2": {"Vzz_1e21_V_per_m2": 1.54, "asymmetry": 0.0}}}, "structure": {"cell": {"a": 6.936, "c": 3.382}, "sites": [["Hf", "3f", 0.4027, 0, 0], ["Re", "3g", 0.7445, 0, 0.5], ["Si", "1a", 0, 0, 0], ["Si", "2d", "1/3", "2/3", 0.5]], "relaxed_in": "r²SCAN", "starting_structure": "a calculated one from the Materials Project"}, "ground_state": {"method": "r²SCAN", "program": "dft", "energy_above_hull_meV_per_atom": 0, "magnetic_order": "none"}, "notes_on_the_results": {"notes": ["By Löwdin's projections, Re's d orbitals hold 6.20 electrons, and dxy + dx²−y² − (dxz + dyz)/2 − dz² is +0.05, with z along the axis of Vzz. These counts move charge from anions to cations, so they compare only between sites with like neighbours, and to about 0.03 electron. A positive imbalance makes Vzz more positive, but uneven p orbitals, which aren't counted, often outweigh it.", "At Hf, Si1 and Si2, a coarser mesh of k-points may change the gradient by up to a quarter, or by 0.04 × 10²¹ V/m² where it is small."]}, "run_times": {"this_property": ["r²SCAN single point with electric field gradients (9 atoms, 3,456 k-points, 800 eV cutoff): 69 s on 16 vCPUs (AMD EPYC).", "r²SCAN single point with electric field gradients (9 atoms, 1,539 k-points, 800 eV cutoff): 1.9 min on 4 vCPUs (AMD EPYC).", "r²SCAN single point (9 atoms, 735 k-points): 29 s on 4 vCPUs (AMD EPYC).", "Together these used 28 vCPU-minutes."]}}